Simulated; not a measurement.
{"formula": "Zr3Fe4Sn4", "space_group": "Pnma", "property": "orbital make-up of the electronic states", "method": {"name": "r²SCAN, with Löwdin's projections of the states", "program": "our DFT code", "known_error": "In our tests on 61 crystals, our DFT code and VASP agreed within 0.05 eV on a centre and 1 point on a share nine times in ten, but another choice of orbitals often changes a share by 10 to 60% of itself, and typically moves a centre by 0.1 eV, or by 0.3 for an early metal's d and 0.7 for a metal's p."}, "notes": ["Our DFT code projects the states on free atoms' orbitals, made orthogonal by Löwdin's method, and our own script averages over energy, so counts and shares are approximate.", "A shell's centre is the mean energy of the middle 80% of its filled states, over all its element's atoms, and its marks are the means around their 10% and 90% points. Its count includes its share of the bonds, so a formally empty shell has one too.", "Energies are from the Fermi level, and states are counted down to −12 eV, or −17 for Zr 4d, Sn 5s and Sn 5p. A shell may have gaps between its marks, so its centre is a mean and needn't be a level. Weight in a distant band can pull a mark far out, and the centre too.", "Densities of states are of both spins, and are converged to about 5%, except beside narrow peaks and in dips. Those at the Fermi level are averaged over about 0.1 eV, so beside a steep edge they take in its tail.", "The rest of the states lies in shells that aren't named, such as most elements' outer s, or in no orbital, as between the atoms. Most metals' empty p shells aren't projected on, so their neighbours' counts and shares take in part of that weight.", "These states are calculated without spin–orbit coupling, which would split Sn 5p.", "The remaining notes are on the crystal's structure and ground state.", "r²SCAN puts the magnetic metals Cr, Fe and Co too low in energy beside many of their compounds, so one that has been made can seem unstable, most of all where that element is among its competing phases.", "r²SCAN can give a metal moments that are too large, or that the real one lacks, and can choose the wrong order."], "values": {"filled_shells": {"Zr 4d": {"electrons_per_atom": 3.2, "centre_eV": -2.13, "lower_mark_eV": -5.8, "upper_mark_eV": -0.4}, "Fe 3d": {"electrons_per_atom": 6.8, "centre_eV": -2.65, "lower_mark_eV": -4.2, "upper_mark_eV": -0.8}, "Sn 5s": {"electrons_per_atom": 1.4, "centre_eV": -8.25, "lower_mark_eV": -10.0, "upper_mark_eV": -4.3}, "Sn 5p": {"electrons_per_atom": 3.1, "centre_eV": -3.34, "lower_mark_eV": -6.1, "upper_mark_eV": -1.2}}, "states_at_the_fermi_level_per_eV_per_atom": 0.46, "mean_states_per_eV_per_atom_in_ranges_from_the_fermi_level": {"−1.5 to 0 eV": 0.8, "−0.3 to 0 eV": 0.54, "0 to 0.3 eV": 0.5, "0 to 1.5 eV": 0.74}, "shares_at_the_fermi_level_percent": {"Fe 3d": 48, "Zr 4d": 34, "Sn 5p": 11, "Sn 5s": 1, "the rest": 6}, "states_at_the_fermi_level_per_eV_per_atom_of_its_element": {"Zr 4d": 0.59, "Fe 3d": 0.61, "Sn 5s": 0.013, "Sn 5p": 0.14}}, "structure": {"cell": {"a": 8.217, "b": 9.005, "c": 10.751}, "sites": [["Zr", "4c", 0.0572, 0.25, 0.0544], ["Zr", "8d", 0.0552, 0.549, 0.6357], ["Fe", "4c", 0.136, 0.25, 0.7647], ["Fe", "4c", 0.1929, 0.25, 0.523], ["Fe", "8d", 0.207, 0.0084, 0.9012], ["Sn", "4c", 0.2377, 0.25, 0.2892], ["Sn", "4c", 0.39, 0.25, 0.9208], ["Sn", "8d", 0.1109, 0.5682, 0.1438]], "relaxed_in": "r²SCAN", "starting_structure": "a calculated one from the Open Quantum Materials Database"}, "ground_state": {"method": "r²SCAN", "program": "our DFT code", "energy_above_hull_meV_per_atom": 61, "magnetic_order": "antiferromagnetic"}, "notes_on_the_results": {"notes": ["Within 1.5 eV of the Fermi level the density of states, per eV and atom and averaged over about 0.1 eV, is highest (1.28) at the upper end of that range. Within 1.5 eV of the Fermi level it is lowest (0.46) at the Fermi level."]}, "run_times": {"this_property": ["Our DFT code, r²SCAN single point with density of states (44 atoms, 80 k-points, 384-point k-mesh for the density of states, spin-polarised): 59 min on 16 vCPUs (Intel Xeon)."]}}